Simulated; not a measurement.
{"formula": "Y2ScZn3", "space_group": "P-3m1", "property": "magnetic ground state among collinear orders", "method": {"name": "r²SCAN", "program": "dft", "known_error": "On metals with no moment on V to Ni or in an f shell in our tests, it told rightly whether a magnet has a net moment or is an antiferromagnet in 4 of 7, gave moments to 7 of 18 that have no magnetic order, and made weak magnets' moments several times too large. Its competing phases and elements may have used any of our builds. Put on one zero, their energies agreed within 0.13 meV per atom in nine of ten, but about one magnetic run in fifty ended in another state."}, "caution": "Some of these results are doubtful; see the notes after them.", "structure": {"cell": {"a": 4.935, "c": 6.052}, "sites": [["Y", "2d", "1/3", "2/3", 0.3182], ["Sc", "1a", 0, 0, 0], ["Zn", "1b", 0, 0, 0.5], ["Zn", "2d", "1/3", "2/3", 0.8319]], "relaxed_in": "r²SCAN", "starting_structure": "a calculated one from the Alexandria database"}, "values": {"magnetic_order": "none", "kind_of_order_is_decided_in_this_method": true, "net_moment_μB_per_formula_unit": 0.0}, "ground_state": {"method": "r²SCAN", "program": "dft", "energy_above_hull_meV_per_atom": 15}, "notes_on_the_results": {"notes": ["Another structure of this formula, one from Alexandria in space group P4/mmm, lies 6 meV per atom below the crystal.", "No lower state came from starting with parallel or opposed spins. The first, coarse run had moments, which died in the relaxation."]}}